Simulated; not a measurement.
{"reaction": "[In(H₂O)₆]³⁺ + H₂P₂O₇²⁻ ⇌ [In(H₂P₂O₇)(H₂O)₅]⁺ + H₂O", "what": "Binding of H₂P₂O₇²⁻, to give In(III) with 1 × pyrophosphate, at a net charge of +1", "ligand": {"name": "pyrophosphate", "as_a_neutral_molecule": "H₄P₂O₇", "SMILES_without_its_movable_protons,_and_with_its_donors_numbered": "[O-:1]P([O-:2])(=[O:3])OP([O-:4])([O-:5])=[O:6]"}, "about": "An equilibrium in water at 25 °C and infinite dilution, of the sort that decides what wet etches, cleans and polishes dissolve and keep in solution. A complex here has one central atom, and is given in its lowest form found, with whatever number of bound waters that has. Ions and ligands are crossed to fill series, so many of these species would really precipitate, polymerise or react further, or form too slowly to be seen, and none of that is considered.", "series": ["Binding of H₂P₂O₇²⁻, to give M(III) with 1 × pyrophosphate, at a net charge of +1", "Binding of L, with a charge of −2, to give In(III) with 1 × L, at a net charge of +1", "Binding of H₂P₂O₇²⁻, to give In(III) with n × pyrophosphate, at a net charge of +3 − 2n"], "method": {"solvent": "There are two models of the water, both inside a continuum. The fuller one gives each solute 12 explicit outer waters, beyond any that are bound to its centre. The other has no outer waters. The continuum has no hydrogen bonds, and hydrates small or highly charged ions too weakly, so without outer waters a reaction that neutralises charge is often too favourable by many powers of ten.", "structures": "The learned potential OrbMol-v2, with a cheap continuum and corrections from DFT, searched the number of bound waters, the donors, the protons' places, the shape and the conformation. The lowest forms were then relaxed in B3LYP-D4 by PySCF, in C-PCM water with SMD's radii, with def2-SVP on H to F, def2-TZVP on heavier atoms (less the main groups' f functions), and diffuse functions on N, chalcogens and halogens. They were ranked by their free energy in ωB97M-V, the main method, less 8 kJ/mol for each bound water, which is our estimate of its gain from outer waters. The lowest was given outer waters, as were any close second and any likely form with one or two more bound waters, which may last only among outer ones. The lowest of those was then taken, by that method and the potential's vibrations, or by DFT's own where those were in doubt. It's used in every method. The model with no outer waters uses the form from which that cluster was begun, which needn't be its own lowest. Except under its clusters, a species is described below as it is with no outer waters.", "outer_waters": "The learned potential searched about 250 arrangements of the outer waters on that form, and B3LYP-D4 relaxed the whole of the likeliest cluster in which the solute keeps its protons and ligands. Its vibrations are from one-sided differences of DFT's forces, less the potential's estimate of their anharmonic error. A solute X has the chemical potential of X(H₂O)₁₂, less that of (H₂O)₁₂ at a twelfth of the liquid's concentration. One minimum so stands for the liquid's many arrangements. Bound waters may come off as it relaxes, which leaves more than 12 outer ones, and those further ones are subtracted at water's own chemical potential. The solute's conformation isn't searched again among the waters, so it may keep an inner hydrogen bond that they would really open. A free ligand, or an ion with only water's ligands, usually has the mean of two or three independent searches. Any CCSD(T) value with outer waters is ωB97M-V's, plus what CCSD(T) changes in the reaction without them, in which each proton is for this counted as H₃O⁺ less H₂O. There is none if a species has another form among the waters.", "free_energies": "All methods share the terms for nuclear motion: a rigid rotor with B3LYP-D4's unscaled harmonic vibrations, from differences of its forces, with Grimme's free-rotor entropy for modes under about 100 cm⁻¹. Small imaginary wavenumbers, which waters' nearly free turns often give, count as real. The terms include the spin's multiplicity and the symmetry number, which for a complex and its clusters is that of its donors on the nearest ideal polyhedron, halved if it's chiral and its ligand isn't. A linear complex has the whole molecule's, if that is larger. Other forms, conformers and orbital degeneracy aren't counted. Solutes are at 1 mol/L, and water is the pure liquid.", "open_forms": "Where one of the free ligand's lowest forms was closed by a hydrogen bond from an acidic OH, its open conformers were searched too, and the lowest was also given outer waters, unless it lay far higher.", "energies": "Final energies are single points by PySCF, in the def2-TZVPD basis with density fitting, in SMD's continuum of water at 25 °C, with SMD18's radii for Br and I and at least 2 Å for each metal. Elements past Kr have def2's scalar-relativistic core potentials, and there is no other relativity, no spin–orbit coupling and no counterpoise correction. The second continuum is C-PCM, with 1.2 times the van der Waals radii (1.32 Å for H, and at least 2.4 Å for metals) and no surface tensions. The values in a vacuum are on the same structures. There most ions with two or more negative charges don't bind their last electrons, which only the basis holds in.", "water": "With outer waters, a water molecule's chemical potential is the step from (H₂O)₁₂ to (H₂O)₁₃, by the means of about 16 searches of each. Without them, it's that of one molecule in the continuum, at 55.34 mol/L.", "properties": "Charges, spins and Wiberg's bond orders are of ωB97M-V's orbitals in SMD, in intrinsic atomic orbitals that are built on the free atoms' Hartree–Fock orbitals. The frontier levels are that calculation's too, where the lowest empty one is often a diffuse state, and the dipole is about the centre of mass.", "tests": "Of 464 species that were searched again with twice the starts, 13 came out over 14 kJ/mol lower with outer waters, which is 2.5 powers of ten in a constant, and 13 as much higher. The largest fall was 25 kJ/mol. Of 925 searches of outer waters on ions that had several, 1 ended over 25 kJ/mol above their middle one, or the lower of two. Such a stray is left out, but wouldn't be noticed in a complex with a ligand, which nearly always has only one. In 189 reactions with no outer waters, ωB97M-V/def2-QZVPPD was 2.9 kJ/mol from the main method on average (4.2% of their free energies' mean size). In 189 reactions with no outer waters, ωB97M-V by Psi4 was 0.9 kJ/mol from the main method on average (1.3% of their free energies' mean size).", "runs": "The runs below include those on rival forms, whose warnings needn't apply to the forms that are used."}, "results": [{"model": "with 12 outer waters", "equation": "[In(H₂O)₆]³⁺ + H₂P₂O₇²⁻ ⇌ [In(H₂P₂O₇)(H₂O)₅]⁺ + H₂O", "known_error": "Against 553 binding constants that were measured, or follow from measured constants, ωB97M-V's values with 12 outer waters were 2.5 powers of ten off on average (50% of their mean size), with a mean error of +1.8. The other methods' average misses were: PBE0-D3(BJ) 3.3, r²SCAN-D4 2.9, CCSD(T) 2.5 (on 131). Between like-charged cases that differ only in the ion or the ligand, the 2741 changes were off by 67% of their measured mean size, and 92% of the 1754 of a power of ten or more had the right sign. Within one oxidation state, the 2708 changes were off by 67% of their measured mean size, and 92% of the 1736 of a power of ten or more had the right sign. The check of ωB97M-V, whose marks were 2 powers of ten, 50% and 85%, was missed. For the 172 with a ligand that we class, like this one, as binding by two donors, the mean error was +2.3, with a standard deviation of 1.8. For the 22 with this case's charges, the mean error was +1.6, with a standard deviation of 1.7. For the 17 with this ion, the mean error was +0.4, with a standard deviation of 2.4. For the 2 with this ligand, the mean error was +4.5.", "scatter": "Independent searches of one solute's outer waters scatter by about 6 kJ/mol, which here is a standard deviation of about 1.4 in the value.", "log₁₀ K of binding": {"ωB97M-V": 5.3, "PBE0-D3(BJ)": 5.6, "r²SCAN-D4": 4.7}, "agreement": "The 3 methods agree in sign, and span 0.9, or 17% of ωB97M-V's value. They share the structures and the model of the water, whose errors aren't in that spread."}, {"model": "with no outer waters", "equation": "[In(H₂O)₆]³⁺ + H₂P₂O₇²⁻ ⇌ [In(H₂P₂O₇)(H₂O)₅]⁺ + H₂O", "known_error": "Against 553 binding constants that were measured, or follow from measured constants, ωB97M-V's values with no outer waters were 9.3 powers of ten off on average (185% of their mean size), with a mean error of +9.3. The other methods' average misses were: PBE0-D3(BJ) 10.0, r²SCAN-D4 10.1, LC-ωPBE-D3(BJ) 10.4, CCSD(T) 9.1 (on 188). Between like-charged cases that differ only in the ion or the ligand, the 2741 changes were off by 121% of their measured mean size, and 93% of the 1754 of a power of ten or more had the right sign. Within one oxidation state, the 2708 changes were off by 120% of their measured mean size, and 93% of the 1736 of a power of ten or more had the right sign. The check of ωB97M-V, whose marks were 2 powers of ten, 50% and 85%, was missed. For the 172 with a ligand that we class, like this one, as binding by two donors, the mean error was +9.8, with a standard deviation of 4.6. For the 22 with this case's charges, the mean error was +14.4, with a standard deviation of 6.3. For the 17 with this ion, the mean error was +11.2, with a standard deviation of 5.1. For the 2 with this ligand, the mean error was +19.2.", "log₁₀ K of binding": {"ωB97M-V": 17.3, "PBE0-D3(BJ)": 19.1, "r²SCAN-D4": 18.7, "LC-ωPBE-D3(BJ)": 18.2}, "agreement": "The 4 methods agree in sign, and span 1.8, or 10% of ωB97M-V's value. They share the structures and the model of the water, whose errors aren't in that spread.", "in_another_continuum": {"ωB97M-V in C-PCM": 27.3}}], "free_energy's_parts_kJ_per_mol": {"ωB97M-V energy in a vacuum": -2325.9, "ωB97M-V SMD solvation": 2194.6, "B3LYP-D4 nuclear motion, with spin and symmetry": 32.5, "total with no outer waters": -98.8, "ωB97M-V change to the model with outer waters": 68.6, "total with 12 outer waters": -30.2}, "species": [{"species": "[In(H₂O)₆]³⁺", "spin": "singlet", "coordination_number": 6, "shape": "octahedral", "bonds_to_the_centre": [{"donor": "H₂O", "B3LYP-D4_lengths_Å": [2.191, 2.192, 2.193, 2.193, 2.197, 2.199], "ωB97M-V_bond_orders": [0.33, 0.33, 0.33, 0.33, 0.33, 0.33]}], "ωB97M-V_charges_e": {"In": 1.79, "H₂O, on average": 0.2}, "most_positive_proton": {"on": "O", "ωB97M-V_charge_e": 0.451, "B3LYP-D4_bond_length_Å": 0.974}, "ωB97M-V_levels_eV": {"highest filled": -13.05, "lowest empty": -0.287}, "ωB97M-V_dipole_D": 6.04, "ωB97M-V_SMD_solvation_energy_kJ_per_mol": -1974.4, "B3LYP-D4_zero_point_energy_kJ_per_mol": 389.9, "symmetry_number": 24, "searched": {"relaxations by the learned potential": 264, "constitutions ranked by DFT": 9, "forms that DFT began to relax": 6}, "other_forms": [{"form": "[In(H₂O)₇]³⁺", "spin": "singlet", "shape": "capped trigonal prismatic", "donors": {"H₂O": 7}, "free_energy_above_it_with_no_outer_waters_kJ_per_mol": {"ωB97M-V": 15.3, "PBE0-D3(BJ)": 21.7, "r²SCAN-D4": 11.4, "LC-ωPBE-D3(BJ)": 23.9}}, {"form": "[In(H₂O)₈]³⁺", "spin": "singlet", "shape": "square antiprismatic", "donors": {"H₂O": 8}, "free_energy_above_it_with_no_outer_waters_kJ_per_mol": {"ωB97M-V": 23.5, "PBE0-D3(BJ)": 35.5, "r²SCAN-D4": 18.6, "LC-ωPBE-D3(BJ)": 40.1}}], "forms_compared_with_outer_waters": {"about": "Each is from its own search, and as DFT left it. Their free energies are by ωB97M-V and the learned potential's vibrations, and are unsure by about 10 kJ/mol. ", "forms": [{"form": "[In(H₂O)₆]³⁺", "spin": "singlet", "shape": "octahedral", "donors": {"H₂O": 6}, "free_energy_kJ_per_mol": 0}, {"form": "[In(H₂O)₈]³⁺", "spin": "singlet", "shape": "dodecahedral", "donors": {"H₂O": 8}}]}, "its_clusters_with_outer_waters": [{"hydrogen_bonds_given_to_the_outer_waters": 12, "hydrogen_bonds_taken_from_them": 3, "ωB97M-V_charge_on_them_e": 0.91, "B3LYP-D4_bonds_to_the_centre_Å": {"H₂O": [2.196, 2.199, 2.2, 2.203, 2.204, 2.215]}, "ωB97M-V_chemical_potential_less_that_with_no_outer_waters_kJ_per_mol": -68.6}, {"hydrogen_bonds_given_to_the_outer_waters": 12, "hydrogen_bonds_taken_from_them": 2, "ωB97M-V_charge_on_them_e": 0.98, "B3LYP-D4_bonds_to_the_centre_Å": {"H₂O": [2.168, 2.185, 2.198, 2.198, 2.219, 2.233]}, "ωB97M-V_chemical_potential_less_that_with_no_outer_waters_kJ_per_mol": -74.7}]}, {"species": "H₂P₂O₇²⁻", "spin": "singlet", "the_ligands'_movable_protons_are_on": {"phosphoryl O": 2}, "most_positive_proton": {"on": "O", "ωB97M-V_charge_e": 0.428, "B3LYP-D4_bond_length_Å": 0.972}, "ωB97M-V_most_negative_donor's_charge_e": -1.14, "ωB97M-V_levels_eV": {"highest filled": -9.952, "lowest empty": 0.912}, "ωB97M-V_dipole_D": 10.64, "ωB97M-V_SMD_solvation_energy_kJ_per_mol": -898.4, "B3LYP-D4_zero_point_energy_kJ_per_mol": 131.8, "symmetry_number": 2, "searched": {"relaxations by the learned potential": 440, "constitutions ranked by DFT": 2, "forms that DFT began to relax": 4}, "other_forms": [{"form": "H₂P₂O₇²⁻", "spin": "singlet", "the_ligands'_movable_protons_are_on": {"phosphoryl O": 2}, "conformation": "closed by a hydrogen bond from an acidic OH to another of its oxygens", "free_energy_above_it_with_no_outer_waters_kJ_per_mol": {"ωB97M-V": -12.5, "PBE0-D3(BJ)": -14.8, "r²SCAN-D4": -15.2, "LC-ωPBE-D3(BJ)": -12.5}}], "forms_compared_with_outer_waters": {"about": "Each is from its own search, and as DFT left it. Their free energies are by ωB97M-V and the learned potential's vibrations, and are unsure by about 10 kJ/mol. ", "forms": [{"form": "H₂P₂O₇²⁻", "spin": "singlet", "the_ligands'_movable_protons_are_on": {"phosphoryl O": 2}, "free_energy_kJ_per_mol": 0}, {"form": "H₂P₂O₇²⁻", "spin": "singlet", "the_ligands'_movable_protons_are_on": {"phosphoryl O": 2}, "conformation": "closed by a hydrogen bond from an acidic OH to another of its oxygens", "free_energy_kJ_per_mol": 14}]}, "its_clusters_with_outer_waters": [{"hydrogen_bonds_given_to_the_outer_waters": 2, "hydrogen_bonds_taken_from_them": 11, "ωB97M-V_charge_on_them_e": -0.43, "ωB97M-V_chemical_potential_less_that_with_no_outer_waters_kJ_per_mol": -61.5}, {"hydrogen_bonds_given_to_the_outer_waters": 2, "hydrogen_bonds_taken_from_them": 11, "ωB97M-V_charge_on_them_e": -0.42, "ωB97M-V_chemical_potential_less_that_with_no_outer_waters_kJ_per_mol": -47.9}, {"hydrogen_bonds_given_to_the_outer_waters": 2, "hydrogen_bonds_taken_from_them": 12, "ωB97M-V_charge_on_them_e": -0.45, "ωB97M-V_chemical_potential_less_that_with_no_outer_waters_kJ_per_mol": -57.3}]}, {"species": "[In(H₂P₂O₇)(H₂O)₅]⁺", "spin": "singlet", "coordination_number": 6, "shape": "octahedral", "opposite_each_other": ["H₂O and H₂O", "H₂O and H₂O", "H₂O and phosphoryl O of H₂P₂O₇"], "bonds_to_the_centre": [{"donor": "phosphoryl O of H₂P₂O₇", "B3LYP-D4_lengths_Å": [2.097], "ωB97M-V_bond_orders": [0.43]}, {"donor": "H₂O", "B3LYP-D4_lengths_Å": [2.186, 2.187, 2.217, 2.223, 2.232], "ωB97M-V_bond_orders": [0.34, 0.34, 0.3, 0.3, 0.3]}], "ωB97M-V_charges_e": {"In": 1.69, "H₂P₂O₇": -1.46, "H₂O, on average": 0.15}, "the_ligands'_movable_protons_are_on": {"phosphoryl O": 2}, "most_positive_proton": {"on": "O", "ωB97M-V_charge_e": 0.446, "B3LYP-D4_bond_length_Å": 0.973}, "ωB97M-V_levels_eV": {"highest filled": -10.852, "lowest empty": 0.01}, "ωB97M-V_dipole_D": 34.51, "ωB97M-V_SMD_solvation_energy_kJ_per_mol": -647.5, "B3LYP-D4_zero_point_energy_kJ_per_mol": 466.8, "symmetry_number": 4, "searched": {"relaxations by the learned potential": 264, "constitutions ranked by DFT": 32, "forms that DFT began to relax": 9}, "other_forms": [{"form": "[In(H₂P₂O₇)(H₂O)₄]⁺", "spin": "singlet", "shape": "octahedral", "donors": {"phosphoryl O of H₂P₂O₇": 2, "H₂O": 4}, "the_ligands'_movable_protons_are_on": {"phosphoryl O": 2}, "free_energy_above_it_with_no_outer_waters_kJ_per_mol": {"ωB97M-V": -10.9, "PBE0-D3(BJ)": -3.7, "r²SCAN-D4": -5.3, "LC-ωPBE-D3(BJ)": -9.0}}], "B3LYP-D4_harmonic_wavenumbers_cm⁻¹": "21i 32 42 56 80 82 88 103 110 115 118 121 125 136 152 160 170 212 226 252 282 304 313 319 330 370 375 384 402 418 429 448 456 471 475 492 496 511 531 552 598 666 670 678 692 697 786 845 876 930 972 1020 1046 1055 1075 1110 1178 1249 1572 1578 1598 1601 1631 2887 2954 3464 3721 3722 3725 3754 3770 3771 3795 3795 3799", "B3LYP-D4_atoms_Å": "In 0.000 0.000 0.000; O -1.792 -0.239 -1.062; P -2.599 0.350 -2.212; O -3.698 -0.492 -2.721; O -1.625 0.784 -3.391; O -3.204 1.757 -1.683; P -2.403 3.093 -1.232; O -3.437 4.165 -1.792; O -2.311 3.153 0.259; O -1.112 3.113 -2.011; O 0.858 1.663 -1.131; O -0.559 -1.742 1.263; O 0.990 -1.407 -1.399; O -0.957 1.297 1.479; O 1.920 -0.019 1.137; H 2.419 0.818 1.114; H -0.333 1.712 2.097; H -0.926 -1.505 2.132; H 0.407 -2.089 -1.773; H 0.143 2.301 -1.452; H -1.161 1.630 -3.183; H -3.368 5.045 -1.384; H -1.479 2.049 1.041; H 1.765 -1.875 -1.042; H 1.500 2.191 -0.628; H 0.159 -2.376 1.438; H 1.824 -0.247 2.078", "forms_compared_with_outer_waters": {"about": "Each is from its own search, and as DFT left it. Their free energies are by ωB97M-V and the learned potential's vibrations, and are unsure by about 10 kJ/mol. ", "forms": [{"form": "[In(H₂P₂O₇)(H₂O)₅]⁺", "spin": "singlet", "shape": "octahedral", "donors": {"phosphoryl O of H₂P₂O₇": 1, "H₂O": 5}, "the_ligands'_movable_protons_are_on": {"phosphoryl O": 2}, "free_energy_kJ_per_mol": 0}, {"form": "[In(H₂P₂O₇)(H₂O)₄]⁺", "spin": "singlet", "shape": "octahedral", "donors": {"phosphoryl O of H₂P₂O₇": 2, "H₂O": 4}, "the_ligands'_movable_protons_are_on": {"phosphoryl O": 2}, "free_energy_kJ_per_mol": 6}, {"form": "[In(H₂P₂O₇)(H₂O)₅]⁺", "spin": "singlet", "shape": "capped octahedral", "donors": {"phosphoryl O of H₂P₂O₇": 2, "H₂O": 5}, "the_ligands'_movable_protons_are_on": {"phosphoryl O": 2}, "free_energy_kJ_per_mol": 20}]}, "its_clusters_with_outer_waters": [{"hydrogen_bonds_given_to_the_outer_waters": 10, "hydrogen_bonds_taken_from_them": 7, "ωB97M-V_charge_on_them_e": 0.48, "B3LYP-D4_bonds_to_the_centre_Å": {"phosphoryl O of H₂P₂O₇": [2.108], "H₂O": [2.18, 2.189, 2.204, 2.214, 2.232]}, "ωB97M-V_chemical_potential_less_that_with_no_outer_waters_kJ_per_mol": -67.6}], "the_first_cluster's_B3LYP-D4_atoms_Å": "In 0.000 0.000 0.000; O -1.666 0.046 -1.290; P -3.037 0.271 -1.871; O -4.108 -0.670 -1.435; O -2.950 0.292 -3.442; O -3.499 1.775 -1.500; P -2.704 3.031 -0.880; O -3.716 4.181 -1.244; O -2.602 2.860 0.611; O -1.394 3.201 -1.618; O 0.779 1.763 -1.037; O -0.754 -1.735 1.151; O 0.853 -1.405 -1.468; O -0.877 1.190 1.601; O 1.913 -0.068 1.149; H 2.260 0.859 1.253; H -0.261 1.816 2.074; H -0.193 -1.862 1.956; H 0.347 -2.255 -1.397; H 0.002 2.356 -1.243; H -2.287 0.976 -3.797; H -3.602 5.015 -0.674; H -1.592 1.793 1.228; H 1.805 -1.615 -1.253; H 1.390 2.250 -0.429; H -0.717 -2.556 0.588; H 1.738 -0.465 2.038; O 0.248 5.248 -0.646; H -0.308 4.557 -1.073; H 1.121 4.837 -0.553; O -1.286 2.172 -4.157; H -0.388 1.839 -4.308; H -1.249 2.637 -3.284; O 2.413 2.555 0.979; H 1.829 2.913 1.699; H 3.246 3.048 1.010; O 0.551 3.143 2.783; H -0.036 3.901 2.558; H 0.681 3.149 3.762; O 0.917 3.143 5.501; H 0.317 2.531 5.957; H 1.805 2.856 5.768; O -3.623 -1.255 1.339; H -3.844 -1.064 0.405; H -2.658 -1.401 1.331; O -0.761 -3.503 -0.836; H -0.497 -4.435 -0.835; H -1.705 -3.475 -1.156; O -3.318 6.291 0.249; H -4.077 6.517 0.809; H -2.615 5.993 0.871; O -3.331 -3.327 -1.649; H -3.646 -2.396 -1.563; H -3.911 -3.842 -1.067; O -1.226 5.010 1.687; H -0.625 5.175 0.920; H -1.736 4.217 1.400; O 0.990 -1.523 3.244; H 0.609 -1.100 4.030; H 1.528 -2.257 3.581; O 3.381 -1.650 -0.642; H 3.101 -1.131 0.141; H 3.646 -2.516 -0.295"}], "run_times": ["a search by a learned potential (OrbMol-v2, with a cheap continuum), with single points by B3LYP-D4 in C-PCM water in PySCF, 2 runs (3 to 25 atoms): 18 to 179 s each on 8 vCPUs (AMD EPYC).", "relaxation of the likeliest forms by B3LYP-D4 in C-PCM water, in PySCF, 4 runs (11 to 25 atoms): 53 to 591 s each on 8 vCPUs (AMD EPYC, Intel Xeon).", "a search by a learned potential (OrbMol-v2, with a cheap continuum), with single points and forces by B3LYP-D4 in C-PCM water in PySCF (25 atoms): 411 s on 8 vCPUs (AMD EPYC).", "relaxation of the likeliest forms by B3LYP-D4 in C-PCM water, in PySCF (3 atoms): 17 s on 4 vCPUs (AMD EPYC).", "vibrations by B3LYP-D4 in C-PCM water, in PySCF (3 atoms): 5 s on 4 vCPUs (AMD EPYC).", "def2-TZVPD single points in PySCF, in four functionals in SMD water, and in ωB97M-V also in C-PCM and a vacuum, 8 runs (3 to 25 atoms): 11 to 590 s each on 4 vCPUs (AMD EPYC, Intel Xeon).", "vibrations by B3LYP-D4 in C-PCM water, in PySCF, 7 runs (11 to 27 atoms): 110 to 1,862 s each on 16 vCPUs (AMD EPYC, Intel Xeon).", "a search of outer waters by a learned potential (OrbMol-v2, with a cheap continuum), 13 runs (47 to 66 atoms): 605 to 1,981 s each on 32 vCPUs (AMD EPYC, Intel Xeon).", "relaxation with outer waters by B3LYP-D4 in C-PCM water, in PySCF, 10 runs (47 to 61 atoms): 502 to 1,228 s each on 16 vCPUs (AMD EPYC, Intel Xeon).", "def2-TZVPD single points in PySCF, in three functionals in SMD water, 8 runs (47 to 55 atoms): 880 to 1,727 s each on 16 vCPUs (AMD EPYC, Intel Xeon).", "def2-TZVPD single points in PySCF, in three functionals in SMD water, 4 runs (60 to 63 atoms): 846 to 1,263 s each on 32 vCPUs (AMD EPYC, Intel Xeon).", "vibrations with outer waters by B3LYP-D4 in C-PCM water, in PySCF, 14 runs (47 to 63 atoms): 1,202 to 5,322 s each on 32 vCPUs (AMD EPYC, Intel Xeon).", "a search by a learned potential (OrbMol-v2, with a cheap continuum), with single points by B3LYP-D4 in C-PCM water in PySCF (11 atoms): 107 s on 16 vCPUs (AMD EPYC).", "a search by a learned potential (OrbMol-v2, with a cheap continuum), with single points and forces by B3LYP-D4 in C-PCM water in PySCF, 2 runs (11 to 30 atoms): 88 to 931 s each on 16 vCPUs (AMD EPYC).", "relaxation of the likeliest forms by B3LYP-D4 in C-PCM water, in PySCF (30 atoms): 1,201 s on 16 vCPUs (AMD EPYC).", "def2-TZVPD single points in PySCF, in four functionals in SMD water, and in ωB97M-V also in C-PCM and a vacuum, 4 runs (24 to 27 atoms): 548 to 937 s each on 8 vCPUs (AMD EPYC, Intel Xeon).", "a search for forms with more bound waters by a learned potential (OrbMol-v2, with a cheap continuum), with single points by B3LYP-D4 in C-PCM water in PySCF (30 atoms): 123 s on 8 vCPUs (AMD EPYC).", "relaxation with outer waters by B3LYP-D4 in C-PCM water, in PySCF, 3 runs (60 to 66 atoms): 1,222 to 1,919 s each on 32 vCPUs (AMD EPYC).", "def2-TZVPD single points in PySCF, in three functionals in SMD water (66 atoms): 1,222 s on 60 vCPUs (AMD EPYC)."]}